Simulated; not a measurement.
{"formula": "InAl3As4", "space_group": "P-43m", "property": "electric field gradients and quadrupole couplings", "method": {"name": "r²SCAN", "program": "dft", "known_error": "In our tests on 74 crystals, 83 quadrupole couplings of various elements lay typically 10% from the measured ones, and within 25% four times in five, though small ones can be far off."}, "notes": ["The gradients are for atoms at rest. Vzz is the tensor's principal value of largest size. A coupling is the size of eQVzz/h, for the isotope's tabulated quadrupole moment Q (Stone, IAEA, INDC(NDS)-0833, 2021).", "Spin–orbit coupling is left out, which can move the gradients at and beside In. In our tests it moved some heavy elements' by next to nothing, and Bi's in Bi₂Se₃ by over half.", "The remaining notes are on the crystal's structure and ground state.", "The gap in r²SCAN is typically 20 to 30% too narrow, by our tests."], "structure": {"cell": {"a": 5.78}, "sites": [["In", "1a", 0, 0, 0], ["Al", "3c", 0, 0.5, 0.5], ["As", "4e", 0.2606, 0.2606, 0.2606]], "relaxed_in": "r²SCAN", "starting_structure": "an ordered model of a disordered alloy, made by putting other elements into a structure from the Materials Project or the Crystallography Open Database and relaxing it with the learned potential PET-OMat"}, "values": {"sites": {"In": {"Vzz_1e21_V_per_m2": 0.0}, "Al": {"Vzz_1e21_V_per_m2": -0.59, "asymmetry": 0.0, "isotope": "27Al", "quadrupole_coupling_size_MHz": 2.11, "highest_NQR_line_MHz": 0.632}, "As": {"Vzz_1e21_V_per_m2": 2.36, "asymmetry": 0.0, "Vzz_axis": "along ⟨111⟩ (towards a neighbouring In)", "isotope": "75As", "quadrupole_coupling_size_MHz": 17.7, "highest_NQR_line_MHz": 8.87}}}, "ground_state": {"method": "r²SCAN", "program": "dft", "energy_above_hull_meV_per_atom": 11, "magnetic_order": "none"}, "notes_on_the_results": {"notes": ["Among the atoms of As, Vzz lies along 4 different directions.", "By Löwdin's projections, As's p orbital along the axis of Vzz holds 1.28 electrons, and the two across it 1.30 each on average. These counts move charge from anions to cations, so they compare only between sites with like neighbours, and to about 0.03 electron. In our tests an imbalance of under 0.2 electron followed the gradient poorly."]}, "run_times": {"this_property": ["r²SCAN single point with electric field gradients (8 atoms, 256 k-points): 7 s on 4 vCPUs (AMD EPYC).", "r²SCAN single point (8 atoms, 256 k-points): 8 s on 4 vCPUs (AMD EPYC).", "Together these used 60 vCPU-seconds."]}}